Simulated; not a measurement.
{"formula": "BaSr3Al8", "space_group": "P3m1", "property": "plasma frequency and Fermi velocity", "method": {"name": "r²SCAN", "program": "The DFT code and BoltzTraP2 26.3.1", "known_error": "In our tests on 28 metals, its plasma frequencies missed the measured ones by 13% in the median and were mostly too high, most of all in the magnets Fe and FeSn, at 1.7 and 2.6 times the measured."}, "notes": ["BoltzTraP2 interpolated the bands from 1648 irreducible k-points. The sums over the Fermi surface are at 300 K, without spin–orbit coupling. The plasma frequency is Drude's, unscreened. All electrons are taken to have one mean free path λ, which isn't calculated. Correlations that make electrons heavier are left out."], "caution": "The crystal's structure or ground state is in some doubt; see the notes after the results.", "structure": {"cell": {"a": 5.912, "c": 9.636}, "sites": [["Ba", "1a", 0, 0, 0], ["Sr", "1a", 0, 0, 0.3654], ["Sr", "1b", "1/3", "2/3", 0.5012], ["Sr", "1b", "1/3", "2/3", 0.8673], ["Al", "1c", "2/3", "1/3", 0.4381], ["Al", "1c", "2/3", "1/3", 0.9366], ["Al", "3d", 0.4988, 0.5012, 0.1882], ["Al", "3d", 0.8332, 0.1668, 0.6796]], "relaxed_in": "r²SCAN", "starting_structure": "a calculated one from the Alexandria database"}, "values": {"plasma_frequency_eV": 4.05, "rms_fermi_velocity_1e5_m_per_s": 5.8, "resistivity_times_mean_free_path_1e-16_ohm_m2": 18.6, "lowest_plasma_frequency_eV": 3.53, "highest_plasma_frequency_eV": 4.28, "resistivity_times_mean_free_path_along_best_axis_1e-16_ohm_m2": 16.7, "resistivity_times_mean_free_path_along_worst_axis_1e-16_ohm_m2": 23.7}, "ground_state": {"method": "r²SCAN", "program": "dft", "energy_above_hull_meV_per_atom": 59, "magnetic_order": "none"}, "notes_on_the_results": {"notes": ["The plasma frequency is 4.28 eV in the ab plane and 3.53 along c, with a root mean square of 4.05. On their own k-mesh, these sums have 0.45 states per eV and atom at the Fermi level.", "The resistivity times λ is 16.7 × 10⁻¹⁶ Ω m² in the ab plane and 23.7 along c, with a harmonic mean of 18.6.", "The remaining notes are on the crystal's structure and ground state.", "Another structure of this formula, one from Alexandria in space group R3m, lies 22 meV per atom below the crystal."]}, "run_times": {"this_property": ["r²SCAN single point with band energies, 9 runs (12 atoms, 196 k-points): from 8 s (bands at 38 k-points) to 68 s (bands at 1,648 k-points) on 16 vCPUs, summing to 2.9 min.", "BoltzTraP2, band interpolation and Boltzmann transport, 5 runs (12 atoms, 7 bands): from 4 s (38 irreducible k-points) to 18 s (1,648 irreducible k-points) on 4 vCPUs (Intel Xeon), summing to 39 s.", "Together these used 49 vCPU-minutes."]}}